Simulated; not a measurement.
{"series": "Monolayers of α-In₂Se₃'s type, with S–Ga–X–Ga–S from the bottom", "what_changes": "the element X", "about": "These values are gathered from the members' own records, and the series may have further members that aren't given here. A pair of members is compared in the methods that have both. The methods disagree on it if two put it in opposite orders, each by more than any stated margin, and it's otherwise too close to tell if one is within that margin. Signs are counted likewise. A percentage is null where the mean size is within the margin. Agreement between methods doesn't show that they're right.", "quantities": [{"quantity": "the size of the polarisation, in pC/m", "methods_and_checks": ["Plane-wave PAW DFT in VASP, for free-standing layers with static nuclei, each in its method's own structure. Any values in HSE06 or the RPA are instead single points on the r²SCAN+rVV10 structures. Each layer's type of structure is assumed, and it may never have been made in that form. The cell is hexagonal, with 5 atoms. In the polar form the planes are stacked as AbBcA from the bottom, so that the lower metal is fourfold and the upper one sixfold, and reversal swaps those. The polar shift is the middle anion's height over the metals' mean. A metal counts as sixfold if its second distance to that anion is under 1.38 times its first, unless both metals' are over 1.3 times and they have slid over 0.3 of the lattice constant from the stacking AbCaB. The barrier is the top of the path over the polar form, with that form's lattice held. Polarisations, energies and gaps weren't checked against measurements. r²SCAN+rVV10's polar displacements are 21% off those measured in bulk crystals."], "members": [{"member": "Ga₂S₂Se (S–Ga–Se–Ga–S from the bottom)", "note": "Its own record lists a doubt.", "r²SCAN+rVV10": 12.81, "r²SCAN": 12.68, "PBEsol": 11.68, "LDA": 11.93, "HSE06": 13.34}, {"member": "Ga₂S₃", "r²SCAN+rVV10": 14.13, "r²SCAN": 13.96, "PBEsol": 13.09, "LDA": 13.41, "HSE06": 14.72}], "agreement": {"margin": 0.1, "all methods": {"on_each_member's_sign": {"agree": 2, "disagree": 0}, "on_each_pair's_order": {"agree": 1, "disagree": 0}}, "r²SCAN against r²SCAN+rVV10": {"on_each_member's_sign": {"agree": 2, "disagree": 0}, "on_each_pair's_order": {"agree": 1, "disagree": 0}, "mean_difference": -0.15, "mean_absolute_difference_as_percent_of_the_mean_size": 1.1, "mean_absolute_difference_in_changes_between_members_as_percent_of_their_mean_size": 3.0}, "PBEsol against r²SCAN+rVV10": {"on_each_member's_sign": {"agree": 2, "disagree": 0}, "on_each_pair's_order": {"agree": 1, "disagree": 0}, "mean_difference": -1.09, "mean_absolute_difference_as_percent_of_the_mean_size": 8.1, "mean_absolute_difference_in_changes_between_members_as_percent_of_their_mean_size": 6.8}, "LDA against r²SCAN+rVV10": {"on_each_member's_sign": {"agree": 2, "disagree": 0}, "on_each_pair's_order": {"agree": 1, "disagree": 0}, "mean_difference": -0.8, "mean_absolute_difference_as_percent_of_the_mean_size": 5.9, "mean_absolute_difference_in_changes_between_members_as_percent_of_their_mean_size": 12.1}, "HSE06 against r²SCAN+rVV10": {"on_each_member's_sign": {"agree": 2, "disagree": 0}, "on_each_pair's_order": {"agree": 1, "disagree": 0}, "mean_difference": 0.56, "mean_absolute_difference_as_percent_of_the_mean_size": 4.2, "mean_absolute_difference_in_changes_between_members_as_percent_of_their_mean_size": 4.5}}}, {"quantity": "the barrier to uniform reversal with the lattice held, in meV per cell", "methods_and_checks": ["Plane-wave PAW DFT in VASP, for free-standing layers with static nuclei, each in its method's own structure. Any values in HSE06 or the RPA are instead single points on the r²SCAN+rVV10 structures. Each layer's type of structure is assumed, and it may never have been made in that form. The cell is hexagonal, with 5 atoms. In the polar form the planes are stacked as AbBcA from the bottom, so that the lower metal is fourfold and the upper one sixfold, and reversal swaps those. The polar shift is the middle anion's height over the metals' mean. A metal counts as sixfold if its second distance to that anion is under 1.38 times its first, unless both metals' are over 1.3 times and they have slid over 0.3 of the lattice constant from the stacking AbCaB. The barrier is the top of the path over the polar form, with that form's lattice held. Polarisations, energies and gaps weren't checked against measurements. r²SCAN+rVV10's polar displacements are 21% off those measured in bulk crystals."], "members": [{"member": "Ga₂S₂Se (S–Ga–Se–Ga–S from the bottom)", "note": "Its own record lists a doubt.", "r²SCAN+rVV10": 70.39, "r²SCAN": 58.9, "PBEsol": 67.91, "LDA": 62.82, "HSE06": 56.51}, {"member": "Ga₂S₃", "r²SCAN+rVV10": 92.32, "r²SCAN": 75.21, "PBEsol": 119.91, "LDA": 127.86, "HSE06": 75.04}], "agreement": {"margin": 0.5, "all methods": {"on_each_member's_sign": {"agree": 2, "disagree": 0}, "on_each_pair's_order": {"agree": 1, "disagree": 0}}, "r²SCAN against r²SCAN+rVV10": {"on_each_member's_sign": {"agree": 2, "disagree": 0}, "on_each_pair's_order": {"agree": 1, "disagree": 0}, "mean_difference": -14.3, "mean_absolute_difference_as_percent_of_the_mean_size": 17.6, "mean_absolute_difference_in_changes_between_members_as_percent_of_their_mean_size": 25.6}, "PBEsol against r²SCAN+rVV10": {"on_each_member's_sign": {"agree": 2, "disagree": 0}, "on_each_pair's_order": {"agree": 1, "disagree": 0}, "mean_difference": 12.6, "mean_absolute_difference_as_percent_of_the_mean_size": 18.5, "mean_absolute_difference_in_changes_between_members_as_percent_of_their_mean_size": 137.1}, "LDA against r²SCAN+rVV10": {"on_each_member's_sign": {"agree": 2, "disagree": 0}, "on_each_pair's_order": {"agree": 1, "disagree": 0}, "mean_difference": 14.0, "mean_absolute_difference_as_percent_of_the_mean_size": 26.5, "mean_absolute_difference_in_changes_between_members_as_percent_of_their_mean_size": 196.6}, "HSE06 against r²SCAN+rVV10": {"on_each_member's_sign": {"agree": 2, "disagree": 0}, "on_each_pair's_order": {"agree": 1, "disagree": 0}, "mean_difference": -15.6, "mean_absolute_difference_as_percent_of_the_mean_size": 19.2, "mean_absolute_difference_in_changes_between_members_as_percent_of_their_mean_size": 15.5}}}, {"quantity": "the energy with sixfold metals and the middle anion centred (AbCaB) over the polar form's, on that form's lattice, in meV per cell", "methods_and_checks": ["Plane-wave PAW DFT in VASP, for free-standing layers with static nuclei, each in its method's own structure. Any values in HSE06 or the RPA are instead single points on the r²SCAN+rVV10 structures. Each layer's type of structure is assumed, and it may never have been made in that form. The cell is hexagonal, with 5 atoms. In the polar form the planes are stacked as AbBcA from the bottom, so that the lower metal is fourfold and the upper one sixfold, and reversal swaps those. The polar shift is the middle anion's height over the metals' mean. A metal counts as sixfold if its second distance to that anion is under 1.38 times its first, unless both metals' are over 1.3 times and they have slid over 0.3 of the lattice constant from the stacking AbCaB. The barrier is the top of the path over the polar form, with that form's lattice held. Polarisations, energies and gaps weren't checked against measurements. r²SCAN+rVV10's polar displacements are 21% off those measured in bulk crystals."], "members": [{"member": "Ga₂S₂Se (S–Ga–Se–Ga–S from the bottom)", "note": "Its own record lists a doubt.", "r²SCAN+rVV10": 316.81, "r²SCAN": 365.54, "PBEsol": 212.31, "LDA": 202.07, "HSE06": 360.53}, {"member": "Ga₂S₃", "r²SCAN+rVV10": 437.73, "r²SCAN": 489.74, "PBEsol": 339.54, "LDA": 324.22, "HSE06": 488.29}], "agreement": {"margin": 0.5, "all methods": {"on_each_member's_sign": {"agree": 2, "disagree": 0}, "on_each_pair's_order": {"agree": 1, "disagree": 0}}, "r²SCAN against r²SCAN+rVV10": {"on_each_member's_sign": {"agree": 2, "disagree": 0}, "on_each_pair's_order": {"agree": 1, "disagree": 0}, "mean_difference": 50.4, "mean_absolute_difference_as_percent_of_the_mean_size": 13.4, "mean_absolute_difference_in_changes_between_members_as_percent_of_their_mean_size": 2.7}, "PBEsol against r²SCAN+rVV10": {"on_each_member's_sign": {"agree": 2, "disagree": 0}, "on_each_pair's_order": {"agree": 1, "disagree": 0}, "mean_difference": -101.0, "mean_absolute_difference_as_percent_of_the_mean_size": 26.9, "mean_absolute_difference_in_changes_between_members_as_percent_of_their_mean_size": 5.2}, "LDA against r²SCAN+rVV10": {"on_each_member's_sign": {"agree": 2, "disagree": 0}, "on_each_pair's_order": {"agree": 1, "disagree": 0}, "mean_difference": -114.0, "mean_absolute_difference_as_percent_of_the_mean_size": 30.3, "mean_absolute_difference_in_changes_between_members_as_percent_of_their_mean_size": 1.0}, "HSE06 against r²SCAN+rVV10": {"on_each_member's_sign": {"agree": 2, "disagree": 0}, "on_each_pair's_order": {"agree": 1, "disagree": 0}, "mean_difference": 47.1, "mean_absolute_difference_as_percent_of_the_mean_size": 12.5, "mean_absolute_difference_in_changes_between_members_as_percent_of_their_mean_size": 5.7}}}, {"quantity": "the polar shift, in Å", "methods_and_checks": ["Plane-wave PAW DFT in VASP, for free-standing layers with static nuclei, each in its method's own structure. Any values in HSE06 or the RPA are instead single points on the r²SCAN+rVV10 structures. Each layer's type of structure is assumed, and it may never have been made in that form. The cell is hexagonal, with 5 atoms. In the polar form the planes are stacked as AbBcA from the bottom, so that the lower metal is fourfold and the upper one sixfold, and reversal swaps those. The polar shift is the middle anion's height over the metals' mean. A metal counts as sixfold if its second distance to that anion is under 1.38 times its first, unless both metals' are over 1.3 times and they have slid over 0.3 of the lattice constant from the stacking AbCaB. The barrier is the top of the path over the polar form, with that form's lattice held. Polarisations, energies and gaps weren't checked against measurements. r²SCAN+rVV10's polar displacements are 21% off those measured in bulk crystals."], "members": [{"member": "Ga₂S₂Se (S–Ga–Se–Ga–S from the bottom)", "note": "Its own record lists a doubt.", "r²SCAN+rVV10": 0.338, "r²SCAN": 0.34, "PBEsol": 0.352, "LDA": 0.35}, {"member": "Ga₂S₃", "r²SCAN+rVV10": 0.323, "r²SCAN": 0.323, "PBEsol": 0.335, "LDA": 0.335}], "agreement": {"margin": 0.01, "all methods": {"on_each_member's_sign": {"agree": 2, "disagree": 0}, "on_each_pair's_order": {"agree": 1, "disagree": 0}}, "r²SCAN against r²SCAN+rVV10": {"on_each_member's_sign": {"agree": 2, "disagree": 0}, "on_each_pair's_order": {"agree": 1, "disagree": 0}, "mean_difference": 0.001, "mean_absolute_difference_as_percent_of_the_mean_size": 0.3, "mean_absolute_difference_in_changes_between_members_as_percent_of_their_mean_size": 13.3}, "PBEsol against r²SCAN+rVV10": {"on_each_member's_sign": {"agree": 2, "disagree": 0}, "on_each_pair's_order": {"agree": 1, "disagree": 0}, "mean_difference": 0.013, "mean_absolute_difference_as_percent_of_the_mean_size": 3.9, "mean_absolute_difference_in_changes_between_members_as_percent_of_their_mean_size": 13.3}, "LDA against r²SCAN+rVV10": {"on_each_member's_sign": {"agree": 2, "disagree": 0}, "on_each_pair's_order": {"agree": 1, "disagree": 0}, "mean_difference": 0.012, "mean_absolute_difference_as_percent_of_the_mean_size": 3.6, "mean_absolute_difference_in_changes_between_members_as_percent_of_their_mean_size": 0.0}}}, {"quantity": "the gap, in eV", "methods_and_checks": ["Plane-wave PAW DFT in VASP, for free-standing layers with static nuclei, each in its method's own structure. Any values in HSE06 or the RPA are instead single points on the r²SCAN+rVV10 structures. Each layer's type of structure is assumed, and it may never have been made in that form. The cell is hexagonal, with 5 atoms. In the polar form the planes are stacked as AbBcA from the bottom, so that the lower metal is fourfold and the upper one sixfold, and reversal swaps those. The polar shift is the middle anion's height over the metals' mean. A metal counts as sixfold if its second distance to that anion is under 1.38 times its first, unless both metals' are over 1.3 times and they have slid over 0.3 of the lattice constant from the stacking AbCaB. The barrier is the top of the path over the polar form, with that form's lattice held. Polarisations, energies and gaps weren't checked against measurements. r²SCAN+rVV10's polar displacements are 21% off those measured in bulk crystals."], "members": [{"member": "Ga₂S₂Se (S–Ga–Se–Ga–S from the bottom)", "note": "Its own record lists a doubt.", "r²SCAN+rVV10": 1.405, "r²SCAN": 1.375, "PBEsol": 0.946, "PBEsol with spin–orbit coupling": 0.82, "LDA": 0.948, "HSE06": 1.855}, {"member": "Ga₂S₃", "r²SCAN+rVV10": 2.18, "r²SCAN": 2.205, "PBEsol": 1.75, "PBEsol with spin–orbit coupling": 1.75, "LDA": 1.687, "HSE06": 2.755}], "agreement": {"margin": 0.02, "all methods": {"on_each_member's_sign": {"agree": 2, "disagree": 0}, "on_each_pair's_order": {"agree": 1, "disagree": 0}}, "r²SCAN against r²SCAN+rVV10": {"on_each_member's_sign": {"agree": 2, "disagree": 0}, "on_each_pair's_order": {"agree": 1, "disagree": 0}, "mean_difference": -0.0025, "mean_absolute_difference_as_percent_of_the_mean_size": 1.5, "mean_absolute_difference_in_changes_between_members_as_percent_of_their_mean_size": 7.1}, "PBEsol against r²SCAN+rVV10": {"on_each_member's_sign": {"agree": 2, "disagree": 0}, "on_each_pair's_order": {"agree": 1, "disagree": 0}, "mean_difference": -0.445, "mean_absolute_difference_as_percent_of_the_mean_size": 24.8, "mean_absolute_difference_in_changes_between_members_as_percent_of_their_mean_size": 3.7}, "PBEsol with spin–orbit coupling against r²SCAN+rVV10": {"on_each_member's_sign": {"agree": 2, "disagree": 0}, "on_each_pair's_order": {"agree": 1, "disagree": 0}, "mean_difference": -0.508, "mean_absolute_difference_as_percent_of_the_mean_size": 28.3, "mean_absolute_difference_in_changes_between_members_as_percent_of_their_mean_size": 20.0}, "LDA against r²SCAN+rVV10": {"on_each_member's_sign": {"agree": 2, "disagree": 0}, "on_each_pair's_order": {"agree": 1, "disagree": 0}, "mean_difference": -0.475, "mean_absolute_difference_as_percent_of_the_mean_size": 26.5, "mean_absolute_difference_in_changes_between_members_as_percent_of_their_mean_size": 4.6}, "HSE06 against r²SCAN+rVV10": {"on_each_member's_sign": {"agree": 2, "disagree": 0}, "on_each_pair's_order": {"agree": 1, "disagree": 0}, "mean_difference": 0.512, "mean_absolute_difference_as_percent_of_the_mean_size": 28.6, "mean_absolute_difference_in_changes_between_members_as_percent_of_their_mean_size": 16.1}}}]}